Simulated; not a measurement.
{"formula": "BaIn2P2", "space_group": "P2_1/m", "property": "Seebeck coefficient against doping and temperature", "of": {"carriers": "electrons"}, "method": {"name": "Boltzmann equation at a constant relaxation time, on HSE06's bands with spin–orbit coupling, as our own script fitted them to its levels and r²SCAN's", "program": "The DFT code and BoltzTraP2 26.3.1", "known_error": "In our tests on 16 doped crystals with gaps under 1 eV in r²SCAN, it missed 66 measured coefficients by 20 μV/K in the median, and nine in ten by under 70. Our checks add no k-points between the lines that a note describes, so a value can occasionally be off by several times what they show, above all where many bands cross near an edge, as in a supercell."}, "notes": ["Each mass is that of one parabolic band with as many electrons and the same conductivity or Seebeck coefficient. Those are of the electrons alone, and count the undoped crystal's own among them.", "While one sign of carrier conducts, the coefficient depends on how the relaxation time changes with energy, and not on its length. The second set of values has scattering in proportion to the density of states, which in doped crystals missed measurements by more, nearly always falling short, and sometimes had the wrong sign.", "The highest power factor is sought among the dopings of 10¹⁷ to 10²¹ per cm³ that give the coefficient the carriers' own sign, and leave the Fermi level within 0.5 eV of the gap.", "Doping only moves the Fermi level in the static crystal's bands, which is crude at 10²¹ per cm³. Phonon drag and polarons are left out, and whether the crystal can be so doped or so heated isn't calculated."], "caution": "Some of these results are doubtful; see the notes after them.", "structure": {"cell": {"a": 10.015, "b": 4.187, "c": 13.033, "beta": 95.31}, "sites": [["Ba", "2e", 0.0525, 0.25, 0.344], ["Ba", "2e", 0.66, 0.25, 0.9106], ["In", "2e", 0.0525, 0.25, 0.9041], ["In", "2e", 0.2724, 0.25, 0.7828], ["In", "2e", 0.4541, 0.25, 0.3365], ["In", "2e", 0.6872, 0.25, 0.467], ["P", "2e", 0.1079, 0.25, 0.1053], ["P", "2e", 0.1755, 0.25, 0.5888], ["P", "2e", 0.5773, 0.25, 0.1629], ["P", "2e", 0.7036, 0.25, 0.6669]], "relaxed_in": "r²SCAN+rVV10", "starting_structure": "a measured one from the Crystallography Open Database"}, "values": {"net_doping_per_cm3": [1e+18, 1e+19, 1e+20, 1e+21], "seebeck_coefficient_microvolt_per_K": {"300 K": [-397, -205, -61, null], "600 K": [-482, -286, -117, null], "900 K": [-517, -340, -158, null]}, "seebeck_coefficient_with_scattering_by_density_of_states_microvolt_per_K": {"300 K": [-355, -171, -7, null], "600 K": [-434, -239, -67, null], "900 K": [-476, -288, -110, null]}, "seebeck_coefficient_by_axis_microvolt_per_K": {"best conducting": {"300 K": [-404, -212, -72, null], "600 K": [-495, -300, -131, null], "900 K": [-539, -352, -168, null]}, "second": {"300 K": [-385, -191, -14, null], "600 K": [-442, -244, -46, null], "900 K": [-438, -278, -82, null]}, "third": {"300 K": [null, null, null, null], "600 K": [null, null, null, null], "900 K": [null, null, null, null]}}, "conductivity_over_relaxation_time_1e18_per_ohm_m_s": {"300 K": [0.1, 1.0, 8.0, null], "600 K": [0.089, 0.87, 7.3, null], "900 K": [0.079, 0.75, 6.5, null]}, "conductivity_over_relaxation_time_by_axis_1e18_per_ohm_m_s": {"best conducting": {"300 K": [0.21, 2.1, 19, null], "600 K": [0.2, 2.0, 18, null], "900 K": [0.19, 1.8, 17, null]}, "second": {"300 K": [0.093, 0.88, 4.9, null], "600 K": [0.065, 0.62, 3.6, null], "900 K": [0.047, 0.42, 2.7, null]}, "third": {"300 K": [null, null, null, null], "600 K": [null, null, null, null], "900 K": [null, null, null, null]}}, "undoped_seebeck_coefficient_microvolt_per_K": {"600 K": -331, "900 K": -206}, "undoped_seebeck_coefficient_with_scattering_by_density_of_states_microvolt_per_K": {"600 K": -590, "900 K": -399}, "undoped_seebeck_coefficient_by_axis_microvolt_per_K": {"best conducting": {"600 K": -625, "900 K": -444}, "second": {"600 K": -14, "900 K": 143}, "third": {"600 K": 752, "900 K": 523}}, "undoped_conductivity_over_relaxation_time_1e18_per_ohm_m_s": {"600 K": 0.00049, "900 K": 0.018}, "undoped_conductivity_over_relaxation_time_by_axis_1e18_per_ohm_m_s": {"best conducting": {"600 K": 0.0009, "900 K": 0.035}, "second": {"600 K": 0.00044, "900 K": 0.015}, "third": {"600 K": 0.00011, "900 K": 0.0041}}, "undoped_carriers_of_each_sign_per_cm3": {"600 K": 3700000000000000.0, "900 K": 1.6e+17}, "fermi_level_above_the_conduction_band_bottom_eV": {"300 K": [-0.05, 0.01, 0.15, null], "600 K": [-0.17, -0.04, 0.13, null], "900 K": [-0.3, -0.12, 0.09, null]}, "conductivity_mass_in_electron_masses": {"300 K": [0.27, 0.28, 0.35, null], "600 K": [0.32, 0.32, 0.39, null], "900 K": [0.37, 0.38, 0.43, null]}, "seebeck_mass_in_electron_masses": {"300 K": [0.47, 0.47, 0.44, null], "600 K": [0.46, 0.46, 0.47, null], "900 K": [0.47, 0.47, 0.47, null]}, "highest_power_factor_over_relaxation_time_1e10_W_per_m_K2_s": {"300 K": 4.5, "600 K": 10, "900 K": 16}, "doping_at_that_power_factor_per_cm3": {"300 K": 2e+19, "600 K": 6e+19, "900 K": 1e+20}, "seebeck_coefficient_at_that_power_factor_microvolt_per_K": {"300 K": -158, "600 K": -153, "900 K": -158}, "gap_of_these_bands_eV": 0.96}, "ground_state": {"method": "r²SCAN+rVV10", "program": "dft", "energy_above_hull_meV_per_atom": 0, "magnetic_order": "none"}, "notes_on_the_results": {"notes": ["The bands are r²SCAN's, corrected by a fit to HSE06's own levels at 35 k-points. Near the edges the fit misses a point that is left out of it by about 3 meV, on average.", "The bands have a gap of 0.96 eV, against a gap of 0.71 eV in r²SCAN with spin–orbit coupling. HSE06 was made self-consistent on a thin k-mesh, which can widen a narrow gap by about 0.05 eV.", "The sums count the calculated bands' states within 1.2 eV of the band edges, with BoltzTraP2's limit on the Fermi function's argument (fd._FD_XMAX) set to 60. For the second set, our script finds the mean squared velocity at each energy in bins of 0.005 meV, on up to eight randomly shifted k-meshes.", "BoltzTraP2 interpolated the bands from 894 k-points that symmetry leaves distinct, and misses further points near the edges by about 1 meV. The crystal's lattice planes lie up to 13.0 Å apart, so each k-point near a band edge was put on a line of 16 across the zone, at right angles to those planes. As a check, the sums were repeated with lines of half as many, and with a Fourier series that is smoother from one line to the next, each time with other random shifts. That changes the given tables of Seebeck coefficients and conductivities by 1% or less, with a coefficient's size taken as at least 86 μV/K and at most 500. The values along an axis are null wherever it conducts under 2% as well as the best, since the fit's errors of a few meV can exceed the bands' own dispersion along it.", "The undoped crystal's own electrons and holes change the coefficient by 10 μV/K or more up to 10¹⁸ per cm³ at 900 K, and the second set's often at heavier doping and lower temperature too. Those values hang on the gap, and on giving electrons and holes the same relaxation time.", "The undoped values hang on the gap, and the coefficient above all on the assumption that electrons and holes have the same relaxation time. At 600 K they hold only for a perfect crystal, since a real one's defects can outnumber so few carriers. At 300 K so few carriers cross the gap that they aren't given.", "A Seebeck coefficient is also null where the Fermi level would lie over 0.5 eV beyond the gap, which wasn't calculated.", "The values without an axis are for grains of all orientations side by side. In so low a symmetry the axes are the conductivity's principal ones, which are found anew at each doping and temperature. It can conduct under 5% as well along the third as it does at best, so the coefficient there is of little use, and a few carriers of the other sign can set it.", "The remaining notes are on the crystal's structure and ground state.", "Learned potentials relaxed some other structures of this formula and put them higher, and DFT didn't calculate them, so one may still be lower.", "At its size, the gap in r²SCAN+rVV10 is typically 20 to 40% too narrow, by our tests, and can be under half the real one."]}, "run_times": {"this_property": ["r²SCAN single point (20 atoms, 20 k-points): 11 s on 4 vCPUs (AMD EPYC).", "r²SCAN single point (20 atoms, 72 k-points): 12 s on 16 vCPUs (AMD EPYC).", "r²SCAN single point with band energies, 3 runs (20 atoms, 48 k-points): from 9 s (bands at 17 k-points) to 27 s (bands at 99 k-points) on 16 vCPUs (AMD EPYC), summing to 45 s.", "r²SCAN+SOC single point with band energies, 8 runs (20 atoms, 36 k-points): from 23 s (bands at 5 k-points) to 85 s (bands at 71 k-points) on 16 vCPUs (AMD EPYC), summing to 7.8 min.", "Gaussian-process model of a hybrid's correction to the bands, 3 runs: 2 s each on 4 vCPUs (Intel Xeon), summing to 6 s.", "HSE06+SOC single point with band energies, 3 runs (20 atoms, 8 k-points, light settings): from 1.7 min (bands at 9 k-points) to 2.5 min (bands at 12 k-points) on 32 vCPUs (AMD EPYC), summing to 6.5 min.", "r²SCAN+SOC single point with band energies, 7 runs (20 atoms, 36 k-points): from 88 s to 9.1 min (both of those: bands at 77 k-points) on 16 vCPUs (Intel Xeon), summing to 25 min.", "BoltzTraP2, band interpolation and Boltzmann transport, 3 runs (20 atoms, 13 bands): from 32 s (534 irreducible k-points) to 39 s (894 irreducible k-points) on 4 vCPUs (AMD EPYC), summing to 1.8 min.", "Together these used 13 vCPU-hours."]}}